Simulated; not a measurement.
{"formula": "WO3", "space_group": "Pbcm", "property": "orbital make-up of the electronic states", "method": {"name": "r²SCAN, with Löwdin's projections of the states", "program": "our DFT code", "known_error": "In our tests on 61 crystals, our DFT code and VASP agreed within 0.05 eV on a centre and 1 point on a share nine times in ten, but another choice of orbitals often changes a share by 10 to 60% of itself, and typically moves a centre by 0.1 eV, or by 0.3 for an early metal's d and 0.7 for a metal's p."}, "notes": ["Our DFT code projects the states on free atoms' orbitals, made orthogonal by Löwdin's method, and our own script averages over energy, so counts and shares are approximate.", "A shell's centre is the mean energy of the middle 80% of its filled states, over all its element's atoms, and its marks are the means around their 10% and 90% points. Its count includes its share of the bonds, so a formally empty shell has one too.", "What a shell has below the lowest energy that is counted, as in the 2s bands of N, O and F, is left out, so its count can be short.", "Energies are from the valence-band top, and states are counted down to −12 eV. A shell may have gaps between its marks, so its centre is a mean and needn't be a level. Weight in a distant band can pull a mark far out, and the centre too.", "The shares of the highest filled and the lowest empty state are means over any states that are degenerate with them. Those within 0.3 eV can differ, since a flatter band nearby can outweigh that state.", "The rest of the states lies in shells that aren't named, such as most elements' outer s, or in no orbital, as between the atoms. Most metals' empty p shells aren't projected on, so their neighbours' counts and shares take in part of that weight.", "These states are calculated without spin–orbit coupling, which would split W 5d.", "The remaining notes are on the crystal's structure and ground state.", "The gap in r²SCAN is typically 20 to 30% too narrow, by our tests."], "structure": {"cell": {"a": 3.907, "b": 7.673, "c": 7.45}, "sites": [["W", "4d", 0.0608, 0.0298, 0.25], ["O", "4a", 0, 0, 0], ["O", "4d", 0.0076, 0.2598, 0.25], ["O", "4d", 0.4906, 0.5132, 0.25]], "relaxed_in": "r²SCAN", "starting_structure": "a calculated one from the Materials Project"}, "values": {"filled_shells": {"W 5d": {"electrons_per_atom": 3.0, "centre_eV": -4.56, "lower_mark_eV": -6.6, "upper_mark_eV": -2.8}, "O 2p": {"electrons_per_atom": 4.8, "centre_eV": -2.9, "lower_mark_eV": -5.8, "upper_mark_eV": -0.8}}, "shares_within_0.3_eV_of_the_valence_band_top_percent": {"O 2p": 99, "the rest": 1}, "shares_within_0.3_eV_of_the_conduction_band_bottom_percent": {"W 5d": 84, "O 2p": 14, "the rest": 2}, "shares_of_the_highest_filled_state_percent": {"O 2p": 100}, "shares_of_the_lowest_empty_state_percent": {"W 5d": 89, "O 2p": 9, "the rest": 3}}, "ground_state": {"method": "r²SCAN", "program": "our DFT code", "energy_above_hull_meV_per_atom": 0, "magnetic_order": "none"}, "run_times": {"this_property": ["Our DFT code, r²SCAN single point with density of states (16 atoms, 112 k-points, 896-point k-mesh for the density of states): 24 s on 16 vCPUs (AMD EPYC)."]}}